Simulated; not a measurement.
{"step": "Ta(NH3)F4* → Ta(NH2)(HF)F3*", "face": "ε-TaN(10-11)", "about": "Part of a network of reactions for the thermal atomic layer deposition of TaN on itself. The slab was cut from the crystal at rev-vdW-DF2's lattice (a = 5.210, c = 2.913 Å), and is 9.2 Å thick, with its lowest 58% of atoms held and N outermost. In rev-vdW-DF2 it had the lowest surface energy of 12 endings with the film's own formula, of 4 low-index faces that aren't polar, each in its smallest cell. In rev-vdW-DF2's tests of this slab with Cl, CO and an adatom, a finer k-mesh than the energies' moved an energy of adsorption by up to 0.02 eV (0.7%), a wider cell (where the site was the same) by 0.006 eV (0.3%), and more held layers by 0.03 eV (1.1%), where the percentages are of those energies' mean size. Vibrations are taken on a rigid slab, so by the reduced mass the stretch of a bond to one of its N, other than H's, can be a quarter or more too low. The film is taken to be this form of the crystal, though it may grow in another, or be amorphous.", "method": "Plane-wave PAW DFT in our DFT code. rev-vdW-DF2 made the structures and vibrations, from starts that learned potentials proposed, and r²SCAN+rVV10, optB88-vdW and RPBE are single points on those structures. optB88-vdW is close kin to rev-vdW-DF2, so their agreement shows little, and RPBE has no dispersion, so it binds large fragments too weakly. A star marks what is adsorbed. Each fragment is alone in its cell on a clean face, where a film that grows is crowded and rough. Energies are electronic, with no zero-point energy unless they say so. The slab is Ta48N48, with its lowest 56 atoms held, in a cell of 1.12 nm² by 27.5 Å, with a dipole correction. Its k-mesh is 2×2 shifted for structures and 3×3 shifted for energies, which are extrapolated from a Gaussian smearing of 0.2 eV. Each energy had a search for lower electronic states. rev-vdW-DF2's also tested for a magnet, and the other methods have spin only where it found one. Wavenumbers are with the slab held still, so by the reduced mass the stretch of a bond to one of its atoms is too low, by up to about half where that atom is much the lighter. Reactants and products are each at their lowest found, and apart, from runs that aren't among those timed here. Atoms count as bonded within 1.22 times the sum of their covalent radii plus 0.1 Å, and hollows of different stacking aren't told apart.", "search": "The learned potential PET-MAD began 36 scans and 80 guesses with the bonds half made, and refined the lowest, which it also tried at 24 other places. Another learned potential climbed from 32 copies of the lowest tops. DFT tried 2 of the lowest paths, and a lower one may exist. Moves between sites and conformers are taken to be faster than the step. One calculator jumped between all these structures, which is the likely cause of any warning on its trajectory's energy.", "known_errors": ["Against 15 barriers of small molecules on Ru, Rh, Ir and NiAl, derived from measurements (three are those of functionals that match molecular beams, one of them RPBE), the mean absolute error was 0.41 eV (46% of the mean size) in rev-vdW-DF2, 0.50 (55%) in r²SCAN+rVV10, 0.35 (39%) in optB88-vdW and 0.16 (18%) in RPBE. On average rev-vdW-DF2 put the 7 from the gas 0.56 eV (77%) too low, the 5 splittings on the surface 0.29 eV (31%) too low and the 3 recombinations 0.28 eV (22%) too high. In rev-vdW-DF2, 29 differences between them of over 0.2 eV (0.87 on average) were 58% off, and 86% had the right sign. So rev-vdW-DF2 missed our pass mark (0.2 eV and 25%, with differences under 50% off and 85% right in sign). RPBE met it. Trends between faces are barely tested. No measured case had a halogen, a precursor or a large ligand, or was on Mo or a silicide.", "In all 26 whole reactions that were checked against tabulated enthalpies (of metal halides, carbonyls and RuO₄), all four methods put the way from the gaseous precursor to the film too far uphill, by a mean 1.6 to 1.9 eV a molecule (47% to 57% of the mean size). Their spread doesn't show this error, and how it's shared among the steps is unknown.", "A random 162 steps were searched again on PET-MAD alone, about three times as hard and from another seed. In rev-vdW-DF2 its top was over 0.1 eV lower (about 14% of a typical barrier) in 24, and that much higher in 11. Only 10 of the lower ones were converged saddles that lead to the products, and those were at most 0.5 eV lower.", "As a test of the program alone, VASP made r²SCAN+rVV10 single points on the same structures for 1099 steps of smaller fragments without spin. Its barriers differed from our DFT code's by a mean 0.004 eV (0.6% of their mean size), and by at most 0.03."], "outcome": "On the lowest proposed path DFT couldn't converge this step's saddle, so the barrier is only an estimate, which may be too high or too low. The top is no stationary point: DFT relaxed it with its reacting coordinates held where PET-MAD's path was highest, and with springs on any other bond within the adsorbate that was about to part. ", "reaction_energy_eV": {"rev-vdW-DF2": 0.89, "r²SCAN+rVV10": 0.95, "optB88-vdW": 0.94, "RPBE": 0.92, "range": "0.06 eV, 6% of their mean size (0.06 eV without RPBE)", "signs": "agree"}, "in_rev-vdW-DF2": {"apart": {"Ta(NH3)F4*": "Ta to 1 N and 4 Ta; F to 1 Ta (×3)", "Ta(NH2)(HF)F3*": "Ta to 1 N and 4 Ta; F to 1 Ta (×2); N to 1 Ta"}, "at_the_top": {"bonds_to_the_slab_Å": {"Ta1–N(s)": [2.16], "Ta1–Ta(s)": [2.89, 3.09, 3.53], "F3–Ta(s)": [2.15], "F4–Ta(s)": [2.08]}, "own_bonds_Å": {"Ta1–F2": 2.52, "Ta1–F3": 2.03, "Ta1–F4": 2.28, "Ta1–F5": 1.94, "Ta1–N6": 1.97, "N6–H7": 1.02, "F2–H8": 0.94, "N6–H9": 1.02}, "bader_charge_e": -0.41, "bader_charges_e": {"Ta1": 2.19, "F2": -0.72, "F3": -0.71, "F4": -0.75, "F5": -0.68, "N6": -1.16, "H7": 0.36, "H8": 0.71, "H9": 0.36}, "work_function_eV": {"clean": 4.28, "with_it": 4.1}, "d_band_centre_of_the_bonded_atoms_when_clean_eV": 0.88, "largest_move_of_a_slab_atom_Å": 0.14, "wavenumbers_cm-1": "442i 41 55 79 90 109 139 144 159 197 208 224 255 278 341 416 431 454 535 565 588 642 704 1482 3356 3472 3835", "structure_Å": "Ta1 0.00 0.00 1.52; F2 0.98 2.17 2.34; F3 -1.08 -1.72 1.54; F4 -1.36 1.79 1.13; F5 -0.80 0.41 3.23; N6 1.60 -0.51 2.55; H7 2.42 -0.98 2.17; H8 1.14 1.84 3.21; H9 1.63 -0.46 3.57; Ta(s) 0.67 0.34 -1.28; Ta(s) -0.58 2.86 -0.48; Ta(s) -0.65 -2.24 -0.51; N(s) 1.08 -1.22 0.10"}}, "run_times": ["a search for a fragment's poses with the learned potential PET-MAD (105 atoms): 1,215 s on 16 vCPUs (Intel Xeon).", "a search for a step's saddles with the learned potential PET-MAD (105 atoms): 3,504 s on 16 vCPUs (AMD EPYC).", "rev-vdW-DF2 search for a saddle and its ends in our DFT code, with the learned potential PET-MAD choosing the steps, 2 runs (105 atoms): 4,035 to 5,144 s each on 16 vCPUs (Intel Xeon).", "rev-vdW-DF2 relaxation of a slab in our DFT code (96 atoms): 72 s on 16 vCPUs (AMD EPYC).", "rev-vdW-DF2 single point on a slab in our DFT code, with a search for lower electronic states, 3 runs (96 to 105 atoms): 88 to 674 s each on 16 vCPUs (AMD EPYC, Intel Xeon).", "r²SCAN+rVV10 single point on a slab in our DFT code, with a search for lower electronic states, 2 runs (96 to 105 atoms): 280 to 508 s each on 16 vCPUs (AMD EPYC, Intel Xeon).", "optB88-vdW single point on a slab in our DFT code, with a search for lower electronic states, 2 runs (96 to 105 atoms): 127 to 218 s each on 16 vCPUs (Intel Xeon).", "RPBE single point on a slab in our DFT code, with a search for lower electronic states, 2 runs (96 to 105 atoms): 103 to 109 s each on 16 vCPUs (AMD EPYC, Intel Xeon).", "searches for saddles and their ends with a learned potential, and not DFT (105 atoms): 44 s on one shared H100.", "rev-vdW-DF2 force constants of an adsorbate by finite differences in our DFT code, 2 runs (105 atoms): 783 to 1,169 s each on 16 vCPUs (AMD EPYC)."]}